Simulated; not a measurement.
{"formula": "C2H2AgClN2S2", "space_group": "P2_12_12_1", "property": "Bader charges", "method": {"name": "r²SCAN+rVV10, with Bader's analysis of the density", "program": "our DFT code", "known_error": "In our tests on over 100 crystals, our DFT code's and VASP's mean charges of an element differed by 0.01 e in the median, and by about 0.3 e at most, in perchlorates, where our DFT code's match a calculation with all the electrons."}, "notes": ["Sites are numbered by element in the order of the structure's list, and are given only where an element's atoms differ by 0.05 e or more.", "A Bader charge is not an oxidation state: in a salt it's usually smaller, and in an alloy it also counts how the atoms share the space.", "Our own script averages the atoms' charges, and gives any maximum of the density on a bond between two like atoms of a non-metal or metalloid to those atoms.", "The remaining notes are on the crystal's structure and ground state.", "r²SCAN+rVV10 puts Cu's and Ag's filled d levels too high, so such a compound's gap is typically 0.6 to 1.1 eV too narrow, and can close."], "values": {"mean_charges_e": {"Ag": 0.5, "C": 0.3, "N": -0.78, "H": 0.36, "S": 0.21, "Cl": -0.66}, "charges_of_unlike_sites_e": {"C1": 0.5, "C2": 0.1, "N1": -0.72, "N2": -0.85, "H1": 0.19, "H2": 0.52, "S1": 0.04, "S2": 0.38}, "mean_basin_volumes_Å3": {"Ag": 21.7, "C": 9.2, "N": 13.2, "H": 4.0, "S": 23.0, "Cl": 29.5}}, "structure": {"cell": {"a": 3.854, "b": 8.415, "c": 18.493}, "sites": [["Ag", "4a", 0.035, 0.0306, 0.1881], ["C", "4a", 0.0315, 0.0264, 0.9415], ["C", "4a", 0.2266, 0.3537, 0.6482], ["N", "4a", 0.0465, 0.8799, 0.962], ["N", "4a", 0.099, 0.2855, 0.5887], ["H", "4a", 0.1313, 0.1227, 0.974], ["H", "4a", 0.0963, 0.1645, 0.58], ["S", "4a", 0.0775, 0.74, 0.2181], ["S", "4a", 0.1583, 0.5565, 0.6422], ["Cl", "4a", 0.0245, 0.4129, 0.9048]], "relaxed_in": "r²SCAN+rVV10", "starting_structure": "a measured one from the Crystallography Open Database"}, "ground_state": {"method": "r²SCAN+rVV10", "program": "our DFT code", "energy_above_hull_meV_per_atom": 237, "magnetic_order": "none"}, "run_times": {"this_property": ["Our DFT code, r²SCAN+rVV10 single point with Bader charges (40 atoms, 60 k-points): 33 s on 16 vCPUs (AMD EPYC)."]}}